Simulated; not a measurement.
{"material": "amorphous Al₀.₇Ba₀.₃O₁.₃₅ on 4H-SiC", "family": "amorphous insulators on GaN and silicon carbide", "design": {"channel": "4H-SiC", "host": "Al", "guest": "Ba", "share": 0.3, "nitrogen": 0}, "what": "one cell of amorphous Al₀.₇Ba₀.₃O₁.₃₅", "formula": "Al34Ba14O65", "method": "Quenched from the melt with the learned potential PET-MAD, which also gave the vibrations, and relaxed with its cell in r²SCAN (our DFT code). The gap with vibrations is from one snapshot, so its difference from the gap at rest is noisy. A gap is at Γ. It passes over one filled level for every 20 anions, and up to as many empty ones that are spread over fewer than ten atoms. Our DFT code is version 0.2.0, and VASP is version 6.6.1, in our patched build r10. PET-MAD gives forces in two ways, as the gradient of its energy and by a quicker direct prediction, which needn't agree with it. This cell was quenched with the gradient, and the glasses in the method's own check against measurements with the direct forces. The optical permittivity is from r²SCAN in VASP.", "check_against_measurements": {"summary": "Barriers for holes were compared with 18 photoemission values from three groups, mostly of simple oxides on GaN. A change of insulator within one group's values was 0.63 eV off, against 1.03 eV for predicting no change, but among the metal oxides alone it was hardly better than predicting no change. Barriers for electrons failed the same check (1.6 eV off, no better than no change), and oxynitrides, the interface's own dipole and the other properties are unchecked.", "properties": {"barrier for holes": {"bar": "missed, with an error in a change of 0.63 eV, where 0.5 was allowed and predicting no change gives 1.03", "least_change_taken_as_resolved": "0.65 eV"}}, "failed": {"barrier for electrons": "an error in a change of 1.63 eV, against a bar of 0.50 and 1.60 for predicting no change"}}, "known_limit": "Against 12 measured cases on GaN and SiC, ten of this method's conduction edges were within about 0.8 eV, as often high as low. MgO's was about 3 eV too low, and that of an oxide of Al and Ti 1.5 eV too high. So a change in the barrier for electrons between insulators was no better than predicting none.", "caveats": ["By our own rule, a cell is partly crystallised if its cations' strongest Bragg peak is over half a perfect crystal's. Glassy ones have 0.15 to 0.4 of it, and some lie between.", "The hybrid's gaps of these glasses can miss those of real films by about 2 eV either way. Silica's is 9.9 eV against a measured 8.9 (Afanas'ev and Stesmans, 2000), and MgO's barriers on GaN are 2.3 eV for holes and 0.1 for electrons, against a measured 1.2 and 2.8 (Supardan and colleagues, 2019)."], "quench_ps": 13.8, "partly_crystallised": false, "density_g_cm3": 3.862, "optical_permittivity_zz": 2.82, "gap_ev": {"r2scan": 4.097, "hse06": 5.089, "dielectric_dependent_pbe0": 6.78, "dielectric_dependent_pbe0_with_vibrations": 6.555}, "cations": {"Al": {"anions_around": 4.176, "median_bond_angstrom": 1.772}, "Ba": {"anions_around": 6.429, "median_bond_angstrom": 2.79}}, "largest_force_left_ev_angstrom": 0.023, "structure_from_learned_potential": {"lattice_angstrom": [[11.872, 0.0, 0.0], [0.0, 11.872, 0.0], [0.0, 0.0, 11.872]], "sites_fractional": [["O", 0.6886, 0.3084, 0.1434], ["O", 0.6952, 0.6632, 0.3888], ["O", 0.6104, 0.5398, 0.57], ["Al", 0.1685, 0.4603, 0.4103], ["O", 0.0114, 0.1105, 0.9114], ["Ba", 0.9033, 0.032, 0.2539], ["Al", 0.3783, 0.8991, 0.7588], ["O", 0.8409, 0.7203, 0.0187], ["Ba", 0.5583, 0.1438, 0.6969], ["Ba", 0.2221, 0.2163, 0.2654], ["Ba", 0.8554, 0.5604, 0.549], ["O", 0.9543, 0.3506, 0.9408], ["O", 0.8219, 0.1751, 0.7587], ["O", 0.6983, 0.9845, 0.6397], ["O", 0.5842, 0.4621, 0.3042], ["Al", 0.7089, 0.5454, 0.2925], ["Al", 0.0472, 0.6203, 0.7727], ["Ba", 0.6546, 0.8363, 0.7992], ["O", 0.4148, 0.5327, 0.8367], ["Al", 0.2213, 0.7845, 0.9235], ["O", 0.4493, 0.281, 0.2426], ["Al", 0.8648, 0.1181, 0.8918], ["Al", 0.0301, 0.3914, 0.0663], ["Al", 0.5138, 0.5402, 0.1833], ["O", 0.1164, 0.8618, 0.5016], ["O", 0.0642, 0.4644, 0.5141], ["O", 0.0177, 0.7037, 0.6572], ["O", 0.2925, 0.3691, 0.4247], ["Al", 0.9304, 0.4363, 0.8253], ["O", 0.8814, 0.9506, 0.0694], ["O", 0.4681, 0.3522, 0.6761], ["O", 0.2922, 0.0123, 0.3956], ["Al", 0.8319, 0.0341, 0.6796], ["O", 0.6943, 0.3101, 0.5869], ["O", 0.442, 0.6782, 0.4326], ["O", 0.1439, 0.3, 0.0575], ["Al", 0.9676, 0.1828, 0.4879], ["O", 0.8401, 0.4052, 0.7179], ["Al", 0.83, 0.2715, 0.6479], ["O", 0.7851, 0.4721, 0.9904], ["O", 0.4864, 0.9817, 0.8122], ["Al", 0.3375, 0.6329, 0.3375], ["O", 0.925, 0.5864, 0.8524], ["O", 0.8935, 0.768, 0.4776], ["O", 0.5221, 0.0091, 0.485], ["Al", 0.1306, 0.1673, 0.9812], ["Al", 0.9904, 0.8269, 0.5729], ["Al", 0.5345, 0.3158, 0.1254], ["Al", 0.437, 0.6676, 0.8766], ["O", 0.2371, 0.1793, 0.879], ["O", 0.0869, 0.4162, 0.2926], ["O", 0.1784, 0.0731, 0.0889], ["Al", 0.3776, 0.0275, 0.5141], ["O", 0.814, 0.9884, 0.8353], ["Al", 0.8133, 0.3389, 0.0511], ["Al", 0.5736, 0.3989, 0.5803], ["O", 0.3867, 0.5123, 0.2668], ["O", 0.3429, 0.722, 0.9807], ["Ba", 0.5344, 0.9347, 0.2633], ["Ba", 0.0581, 0.6903, 0.2442], ["O", 0.839, 0.4854, 0.3273], ["O", 0.5443, 0.198, 0.0311], ["Ba", 0.6793, 0.2316, 0.3745], ["Ba", 0.3856, 0.0616, 0.9804], ["Al", 0.3542, 0.759, 0.1237], ["Al", 0.6136, 0.7041, 0.0734], ["O", 0.2731, 0.7149, 0.2344], ["O", 0.3431, 0.9076, 0.1348], ["O", 0.6586, 0.8401, 0.0975], ["O", 0.2299, 0.3363, 0.6461], ["O", 0.2165, 0.5986, 0.4136], ["Ba", 0.6032, 0.4553, 0.8642], ["O", 0.683, 0.0811, 0.206], ["Al", 0.3582, 0.3102, 0.5667], ["O", 0.7114, 0.9099, 0.3983], ["Al", 0.0925, 0.3813, 0.6284], ["O", 0.7903, 0.1942, 0.9965], ["O", 0.5768, 0.6736, 0.9336], ["Ba", 0.1639, 0.0922, 0.6974], ["O", 0.8514, 0.797, 0.2468], ["O", 0.1139, 0.9273, 0.2652], ["O", 0.9215, 0.3358, 0.155], ["Ba", 0.2665, 0.3991, 0.8618], ["Al", 0.6779, 0.1638, 0.0891], ["O", 0.0721, 0.0932, 0.4374], ["O", 0.9138, 0.259, 0.3739], ["Al", 0.5767, 0.6634, 0.4942], ["O", 0.3605, 0.1614, 0.5745], ["Al", 0.1509, 0.9673, 0.4042], ["O", 0.61, 0.783, 0.5725], ["O", 0.1561, 0.6822, 0.8425], ["O", 0.4931, 0.3382, 0.4703], ["O", 0.9503, 0.9435, 0.6564], ["O", 0.6662, 0.5942, 0.1592], ["Al", 0.8067, 0.8322, 0.1089], ["Al", 0.9412, 0.3811, 0.2966], ["Al", 0.4376, 0.3925, 0.344], ["Al", 0.7877, 0.7866, 0.3785], ["O", 0.0647, 0.4674, 0.751], ["Al", 0.8848, 0.5837, 0.9992], ["O", 0.2535, 0.9053, 0.8428], ["O", 0.996, 0.2675, 0.6117], ["Ba", 0.9795, 0.8751, 0.897], ["O", 0.8431, 0.1354, 0.5532], ["O", 0.4836, 0.6912, 0.1532], ["O", 0.4233, 0.7595, 0.7628], ["Ba", 0.2633, 0.718, 0.5962], ["Al", 0.6355, 0.9201, 0.5248], ["O", 0.5009, 0.4455, 0.0691], ["O", 0.3336, 0.9364, 0.6234], ["Al", 0.1915, 0.9338, 0.1391], ["O", 0.1462, 0.8263, 0.0454], ["O", 0.0081, 0.5385, 0.0725]]}, "structure_after_r2scan": {"lattice_angstrom": [[11.705, 0.024, -0.015], [0.024, 11.915, 0.024], [-0.015, 0.024, 11.962]], "sites_fractional": [["O", 0.6884, 0.3065, 0.1441], ["O", 0.6947, 0.664, 0.3879], ["O", 0.6095, 0.542, 0.5691], ["Al", 0.1672, 0.4609, 0.4106], ["O", 0.0123, 0.1111, 0.9104], ["Ba", 0.9026, 0.0309, 0.2541], ["Al", 0.3789, 0.8997, 0.758], ["O", 0.8394, 0.7187, 0.0206], ["Ba", 0.5601, 0.1448, 0.6977], ["Ba", 0.2223, 0.216, 0.2657], ["Ba", 0.8565, 0.5588, 0.5487], ["O", 0.9575, 0.3509, 0.9404], ["O", 0.8212, 0.1761, 0.7575], ["O", 0.6985, 0.9834, 0.6397], ["O", 0.5841, 0.4631, 0.3046], ["Al", 0.7095, 0.5462, 0.2927], ["Al", 0.047, 0.621, 0.7737], ["Ba", 0.6558, 0.8342, 0.7952], ["O", 0.4124, 0.5349, 0.8369], ["Al", 0.2212, 0.787, 0.9229], ["O", 0.4496, 0.2811, 0.246], ["Al", 0.8641, 0.1201, 0.89], ["Al", 0.0316, 0.3908, 0.0661], ["Al", 0.5129, 0.5394, 0.1833], ["O", 0.1176, 0.8627, 0.5023], ["O", 0.0643, 0.4654, 0.5156], ["O", 0.018, 0.7039, 0.6583], ["O", 0.2921, 0.3705, 0.427], ["Al", 0.9297, 0.437, 0.8267], ["O", 0.8826, 0.9478, 0.0714], ["O", 0.4704, 0.3528, 0.6761], ["O", 0.294, 0.0122, 0.396], ["Al", 0.8328, 0.0346, 0.6799], ["O", 0.6974, 0.3118, 0.5832], ["O", 0.4399, 0.6788, 0.4304], ["O", 0.1466, 0.2986, 0.0585], ["Al", 0.9663, 0.183, 0.487], ["O", 0.8386, 0.4048, 0.7203], ["Al", 0.8317, 0.2729, 0.6479], ["O", 0.784, 0.47, 0.9889], ["O", 0.4883, 0.9815, 0.8117], ["Al", 0.3352, 0.633, 0.3351], ["O", 0.9232, 0.5867, 0.8531], ["O", 0.8934, 0.767, 0.4798], ["O", 0.5256, 0.0141, 0.4831], ["Al", 0.1319, 0.1671, 0.9821], ["Al", 0.9911, 0.8268, 0.5741], ["Al", 0.5323, 0.3155, 0.1273], ["Al", 0.4377, 0.6686, 0.8761], ["O", 0.2404, 0.1781, 0.8809], ["O", 0.0871, 0.413, 0.2944], ["O", 0.1783, 0.0735, 0.0903], ["Al", 0.3793, 0.0299, 0.514], ["O", 0.8123, 0.9909, 0.8352], ["Al", 0.8124, 0.338, 0.0511], ["Al", 0.5756, 0.4007, 0.5797], ["O", 0.3844, 0.5118, 0.2671], ["O", 0.3453, 0.7265, 0.9793], ["Ba", 0.5339, 0.9316, 0.2645], ["Ba", 0.0559, 0.6877, 0.2392], ["O", 0.842, 0.4877, 0.3272], ["O", 0.541, 0.2004, 0.0316], ["Ba", 0.6732, 0.2219, 0.3788], ["Ba", 0.3882, 0.0572, 0.9815], ["Al", 0.3537, 0.7592, 0.1223], ["Al", 0.6156, 0.7016, 0.0721], ["O", 0.2716, 0.7146, 0.2316], ["O", 0.3438, 0.907, 0.1368], ["O", 0.6567, 0.838, 0.0985], ["O", 0.2306, 0.3357, 0.6482], ["O", 0.2129, 0.5994, 0.4105], ["Ba", 0.6003, 0.4511, 0.8649], ["O", 0.6805, 0.0795, 0.2042], ["Al", 0.3589, 0.3108, 0.5671], ["O", 0.7146, 0.9112, 0.3986], ["Al", 0.0923, 0.3826, 0.6293], ["O", 0.7882, 0.1955, 0.9943], ["O", 0.5792, 0.6721, 0.9328], ["Ba", 0.1644, 0.092, 0.6999], ["O", 0.8509, 0.7956, 0.2475], ["O", 0.1133, 0.9281, 0.266], ["O", 0.9221, 0.3351, 0.1545], ["Ba", 0.267, 0.3967, 0.8629], ["Al", 0.6765, 0.1637, 0.0889], ["O", 0.0717, 0.0934, 0.4362], ["O", 0.9097, 0.2582, 0.3735], ["Al", 0.5762, 0.6648, 0.4925], ["O", 0.3619, 0.1627, 0.5744], ["Al", 0.1513, 0.9673, 0.4042], ["O", 0.6083, 0.785, 0.5689], ["O", 0.154, 0.684, 0.8462], ["O", 0.4941, 0.34, 0.4713], ["O", 0.9519, 0.9424, 0.6587], ["O", 0.6681, 0.5926, 0.1592], ["Al", 0.8064, 0.8308, 0.11], ["Al", 0.9398, 0.3791, 0.2958], ["Al", 0.4377, 0.3936, 0.3452], ["Al", 0.7888, 0.7862, 0.3791], ["O", 0.0648, 0.4688, 0.7505], ["Al", 0.8831, 0.5826, 0.9991], ["O", 0.252, 0.9064, 0.8405], ["O", 0.9947, 0.2696, 0.6094], ["Ba", 0.9779, 0.8756, 0.8975], ["O", 0.8433, 0.1341, 0.5546], ["O", 0.4834, 0.6884, 0.1513], ["O", 0.4245, 0.7604, 0.7626], ["Ba", 0.2671, 0.7194, 0.5919], ["Al", 0.6373, 0.9216, 0.5236], ["O", 0.4981, 0.4445, 0.0709], ["O", 0.3363, 0.9385, 0.623], ["Al", 0.1904, 0.9345, 0.1402], ["O", 0.1468, 0.8289, 0.0449], ["O", 0.0079, 0.5372, 0.0723]]}, "run_times": ["r²SCAN and HSE06 on the channel's crystal in our DFT code (8 atoms): 8 s on 16 vCPUs (Intel Xeon).", "melt and quench of the insulator on the channel with PET-MAD, 10 runs (281 atoms): 620 to 1,746 s each on 16 vCPUs (AMD EPYC, Intel Xeon).", "r²SCAN relaxation of the stack in our DFT code, 10 runs (377 atoms): 196 to 502 s each on 16 vCPUs (Intel Xeon).", "melt, quench and vibrations of the glass with PET-MAD, on its energy's gradient, 6 runs (113 atoms): 2,256 to 2,807 s each on 4 vCPUs (Intel Xeon).", "r²SCAN relaxation of the glass in our DFT code, 6 runs (113 atoms): 112 to 274 s each on 16 vCPUs (AMD EPYC, Intel Xeon).", "levels of the glass in our DFT code, once with HSE06 and twice with dielectric-dependent PBE0, 6 runs (113 atoms): 179 to 450 s each on 16 vCPUs (AMD EPYC, Intel Xeon)."]}